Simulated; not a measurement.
{"formula": "Mn13Si3", "space_group": "P4mm", "property": "magnetic ground state among collinear orders", "method": {"name": "r²SCAN", "program": "dft", "known_error": "On metals of V to Ni other than oxides and halides in our tests, it told rightly whether a magnet has a net moment or is an antiferromagnet in 82 of 96, made strong magnets' net moments 14% too large on average, and gave moments to 13 of 22 that have no magnetic order. Its competing phases and elements may have used one too. Put on one zero, their energies agreed within 0.13 meV per atom in nine of ten, but about one magnetic run in fifty ended in another state."}, "notes": ["The moments are spins alone, and a site's is that within a sphere whose radius is about 0.4 of its atom's shortest bond.", "A label such as Mn3 counts that element's sites, in the structure's order.", "r²SCAN can give a metal moments that are too large, or that the real one lacks, and can choose the wrong order.", "r²SCAN's large moments on Mn made several metals' volumes over 5% too large in our tests."], "caution": "Some of these results are doubtful; see the notes after them.", "values": {"magnetic_order": "antiferromagnetic", "kind_of_order_is_decided_in_this_method": false, "net_moment_μB_per_formula_unit": 0.0, "site_moments_μB": {"Mn3": [3.15, -3.15], "Mn1": [3.63, -3.63], "Mn4": [3.51, -3.51], "Mn2": [3.26, -3.26], "Mn6": [2.61, -2.61], "Mn5": [2.63, -2.63], "Si1": [0.11, -0.11]}, "list_of_orders": [{"order": "spins opposed in all of the Mn–Mn pairs at 2.60 Å, all at 2.64 Å and all at 2.65 Å (3.6 μB on Mn)", "energy_meV_per_magnetic_atom": -201}, {"order": "the ground state's order (spins opposed in half of the Mn–Mn pairs at 2.60 Å, 5/6 at 2.64 Å and all at 2.65 Å)", "energy_meV_per_magnetic_atom": -193}, {"order": "spins opposed in none of the Mn–Mn pairs at 2.60 Å, all at 2.64 Å and all at 2.65 Å (2.8 to 3.8 μB on Mn)", "energy_meV_per_magnetic_atom": -191}, {"order": "spins opposed in all of the Mn–Mn pairs at 2.60 Å, all at 2.64 Å and none at 2.65 Å (3.5 to 3.7 μB on Mn)", "energy_meV_per_magnetic_atom": -175}, {"order": "parallel spins", "energy_meV_per_magnetic_atom": 0}]}, "structure": {"cell": {"a": 5.304, "c": 7.131}, "sites": [["Mn", "1a", 0, 0, 0], ["Mn", "1a", 0, 0, 0.4734], ["Mn", "1b", 0.5, 0.5, 0.5038], ["Mn", "2c", 0.5, 0, 0.9878], ["Mn", "4d", 0.2473, 0.2473, 0.7359], ["Mn", "4d", 0.2571, 0.2571, 0.2426], ["Si", "1b", 0.5, 0.5, 0.9826], ["Si", "2c", 0.5, 0, 0.4899]], "relaxed_in": "r²SCAN", "starting_structure": "a calculated one, made by putting other elements into a structure from the Materials Project or the Crystallography Open Database and relaxing it with the learned potential PET-OMat"}, "ground_state": {"method": "r²SCAN", "program": "dft", "energy_above_hull_meV_per_atom": 60}, "notes_on_the_results": {"notes": ["By their coarse meshes of k-points, the list's energies can be several meV off.", "The crystal's relaxation began in space group Pm-3m with 16 atoms in the primitive cell, and didn't keep that symmetry.", "The magnetic order is undecided, since the lowest states are too close to rank with confidence. One of them has a net moment of 9.9 μB per formula unit, and the values are for another. Spins are opposed in all of the Mn3–Mn5 pairs at 2.52 Å and in all of the Mn2–Mn6 pairs at 2.54 Å.", "This is the lowest state found from 68 collinear starts. The list's distances and energies, per Mn, are from rougher runs with fewer k-points, on one structure from earlier in the search, far from the final one. With the two compared states relaxed and with the full k-points, this state lies 141 meV per Mn below the state that parallel spins led to. The order that is lowest in the list was relaxed too, and ended clearly higher. Some spins of a parallel start turned over by themselves, so there is no relaxed parallel state to compare with. The list leaves out further states, from −139 up."]}}